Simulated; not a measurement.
{"series": "Guests put into the same voids of amorphous TiN, in which only the guest changes", "guest": "Ge", "host": "amorphous TiN", "what": "One extra Ge atom, put in turn into each cell's roomiest void and the roomiest that lies 4.5 Å or more from that, and the lowest way that was found out of the place in which it comes to rest. That can be the site of a host atom, which it has pushed away. These are single hops, often uphill or with neighbours moving too, and not a path across the film.", "method": "Plane-wave PAW DFT in our DFT code, in neutral cells at the host's own lattice, with a Gaussian smearing of 0.1 eV and no vibrational terms. r²SCAN relaxed the atoms to about 0.025 eV/Å, and ran climbing-image elastic bands to 0.06, at the one k-point (¼, ¼, ¼) and without the program's default test that a top has only one unstable direction. Its energies are single points with a search for lower electronic states, on a shifted 2×2×2 mesh, with a smooth cutoff centred on 510 eV, and are extrapolated to no smearing. PBEsol and RPBE have the same structures, scaled to the host's volume in that functional, with no relaxation or search of their own, so a very low barrier can come out negative. They start from r²SCAN's state, or for a foreign guest from V to Ni afresh, with a moment on it.", "search": "The learned potential PET-MAD-S 1.6 let the guest fall, up to six times, to any lower state that it found within 2 Å or behind a barrier under 0.3 eV. It then pulled it in up to 16 directions until it rested in a well 2 Å or more away, and relaxed up to six of those paths. r²SCAN ran up to four of the lowest. From r²SCAN's start, another learned potential then made bands to up to 32 points around the guest, and r²SCAN ran up to three of the lowest. Where r²SCAN met a lower start, both searches proposed again from there, for up to six rounds in all. r²SCAN's lowest band from the last start that moves the guest 1.8 Å or more is given, with any that ends in a well preferred.", "definitions": "The solution energy is the cell's with the guest, less the host's and that of an atom of the guest's element. Where the host relaxed to a lower state once the guest was taken out, that state is the reference (host_settled_by_eV). The barrier is the path's top over its start, and the top over the element is the sum of those two. Any settling of the glass along the path counts in its top and end. An element's reference is its crystal, relaxed in each functional: diamond-type Ge. A rate is (kT/h) exp(−barrier/kT), with that prefactor assumed, for a guest that is already at the start. It ignores the hop back, and so is no rate of diffusion. Neighbours lie within 0.45 Å of the sum of the two covalent radii. Charges and volumes are Bader's, and are null where the program warned of unstable basins at or beside the guest, and for Be, whose charges proved erratic. Moments are Hirshfeld's, and in a host that is otherwise no magnet a small one on the cell alone may be an artefact. atoms_near lists those within 3.6 Å of the guest, by their x, y and z from it in Å. band is at the one k-point, and gives each image's distance of the guest from its start in Å, and its energy in eV. Of the other bands, an unfinished one was usually stopped as too high, so its top is no saddle, and one to no well ends under 0.05 eV below its top. band's_warnings are the program's own codes. estimated_change_at_a_relaxed_volume_eV comes from the pressures and the bulk modulus, and isn't included in any value.", "lab_check": "This missed its check. It rests on three loose measurements of Cu's activation energy, with a mark of 25% on average. The last probably includes the energy of solution, and our mean top over the element is 58% under it. We found no value that we could use for amorphous Ta–N, Ta–Si–N, Ti–Si–N, W–N or a carbide. In 32 scored cases in metallic glasses the same barrier was on average 53% off, and too low in all. So these single hops' barriers and rates shouldn't be taken for those of long-range diffusion. No solution energy was checked.", "known_errors": "Sites differ, so in nitrides and carbides a case's mean solution energy has a standard error of about 0.24 eV (34% of its typical size), and its mean barrier one of 0.23 eV (18%). In other hosts those are 0.16 eV (26%) and 0.18 eV (16%). A missed path leaves a barrier too high, and a missed site leaves a solution energy too high and usually its barrier too low. A settling of the glass that no run exposed counts as binding, and leaves a solution energy too low. The later rounds of the search lowered the first round's top by over 0.1 eV in 161 of 791 voids. In 5% of hops the motion across the top is chiefly the host's, so the barrier of the guest's own step may differ. In 15 cases, a search twice as hard from another seed moved 90 solution energies by a mean of 0.24 eV (31% of their mean size): 22 down and 14 up by over 0.1 eV, and at worst by 2.0. It moved 88 barriers by a mean of 0.29 eV (22% of their mean size): 22 down and 24 up by over 0.1 eV, and at worst by 2.5. It moved those 15 cases' mean barriers by a mean of 0.16 eV (12% of their mean size). Going from the one k-point to the mesh moved 1309 barriers of voids and vacancies by a mean of 0.05 eV (5% of their mean size), and a 3×3×3 mesh then moved 16 voids' barriers by a mean of 0.02 eV (1% of their mean size). VASP's r²SCAN, on the same structures, differed from 23 barriers by a mean of 0.005 eV (0.5% of their mean size). The test of a top's order left 13 voids' barriers unchanged, 12 of them in metallic glasses. Three more, in trial cells of nitrides, gave no comparison, as the repeat found a lower start. No larger cell was tried.", "the_host": {"cells": "2 periodic cells with no surface, chosen from four or five for a low energy and no strong Bragg peak, though so small a cell can be partly ordered or demixed. Learned potentials quenched them from the melt (PET-MAD-S 1.6 at about 700 and 2000 K/ps), with springs to keep hot anions from pairing. The learned PET-MAD-S 1.6 annealed each briefly and kept whichever of 340 or more local disturbances, swaps of unlike atoms among them, lowered it, and r²SCAN relaxed it to about zero stress. Such a glass can still settle further, and a deposited film can be more porous, less pure or crystalline.", "atoms_in_a_cell": {"N": 60, "Ti": 60}, "in_r²SCAN_without_spin": {"density_g_cm3": 4.77, "one_cell's_rough_bulk_modulus_GPa": 200, "states_at_the_Fermi_level_per_eV_and_atom": 0.4, "mean_Bader_charges_e": {"N": -1.73, "Ti": 1.73}}}, "over_the_voids": {"solution_energy_eV": {"count": 3, "mean": {"r²SCAN": 1.2, "PBEsol": 0.83, "RPBE": 1.27}, "r²SCAN's_range": [0.64, 1.67], "r²SCAN's_standard_error": 0.3, "methods'_agreement_beyond_0.05_eV": {"on_each_member's_sign": {"agree": 3, "disagree": 0}, "on_each_pair's_order": {"agree": 3, "disagree": 0}}}, "barrier_eV": {"count": 3, "mean": {"r²SCAN": 1.12, "PBEsol": 1.14, "RPBE": 1.03}, "r²SCAN's_range": [0.27, 2.01], "r²SCAN's_standard_error": 0.5, "methods'_agreement_beyond_0.05_eV": {"on_each_member's_sign": {"agree": 3, "disagree": 0}, "on_each_pair's_order": {"agree": 3, "disagree": 0}}}, "top_over_the_element_eV": {"count": 3, "mean": {"r²SCAN": 2.32, "PBEsol": 1.97, "RPBE": 2.3}, "r²SCAN's_range": [1.95, 2.65], "r²SCAN's_standard_error": 0.21, "methods'_agreement_beyond_0.05_eV": {"on_each_member's_sign": {"agree": 3, "disagree": 0}, "on_each_pair's_order": {"agree": 3, "disagree": 0}}}}, "voids": [{"cell": 1, "solution_energy_eV": {"r²SCAN": 1.29, "PBEsol": 0.94, "RPBE": 1.31}, "barrier_eV": {"r²SCAN": 1.08, "PBEsol": 1.21, "RPBE": 0.97}, "top_over_the_element_eV": {"r²SCAN": 2.37, "PBEsol": 2.15, "RPBE": 2.28}, "end_over_start_eV": {"r²SCAN": 0.97, "PBEsol": 1.02, "RPBE": 0.88}, "log10_of_the_hop's_rate_per_s": {"100 °C": {"r²SCAN": -1.7, "PBEsol": -3.4, "RPBE": -0.2, "spread": 3.2}, "400 °C": {"r²SCAN": 5.0, "PBEsol": 4.1, "RPBE": 5.9, "spread": 1.8}}, "in_r²SCAN": {"start's_distance_from_the_void_Å": 0.7, "at_the_start": {"neighbours": {"N": {"count": 1, "shortest_Å": 1.98, "mean_Å": 1.98}, "Ti": {"count": 9, "shortest_Å": 2.48, "mean_Å": 2.87}}, "charge_e": -0.61, "volume_Å³": 20.5, "moment_μB": 0.0, "atoms_near": "N 0.07 -1.96 -0.28; Ti -1.04 2.07 -0.88; Ti 1.77 1.56 1.14; Ti -1.13 -1.86 1.47; Ti -0.95 1.11 2.28; N 1.83 -0.11 -2.01; Ti -1.69 -1.83 -1.41; N -0.25 2.68 1.18; Ti 0.21 0.25 -2.97; Ti 3.03 -0.46 -0.44; N 2.74 -0.35 1.50; Ti 1.66 -2.59 0.93; Ti 1.41 -2.12 -1.97; N -1.62 1.06 -2.60; N -2.89 -1.79 0.33; Ti 1.92 2.12 -1.89; N 0.47 -2.36 2.58; Ti -3.25 0.54 -1.28; N 0.58 0.71 3.43; N 3.20 1.56 -0.32"}, "host_atoms_displaced_over_1_Å_at_the_start": {"N": 1, "Ti": 1}, "rise_in_the_cell's_pressure_on_insertion_GPa": 2.26, "estimated_change_at_a_relaxed_volume_eV": {"solution_energy": -0.1, "barrier": -0.1}, "at_the_top": {"neighbours": {"N": {"count": 1, "shortest_Å": 2.33, "mean_Å": 2.33}, "Ti": {"count": 7, "shortest_Å": 2.39, "mean_Å": 2.64}}, "charge_e": -0.94, "volume_Å³": 20.6, "moment_μB": 0.0, "atoms_near": "N -1.17 -2.01 -0.01; Ti 0.81 1.14 1.94; Ti 0.73 -2.02 1.08; Ti 0.96 1.93 -1.17; Ti -1.33 0.59 -1.98; Ti 0.16 -1.86 -1.81; N 1.86 -2.16 -0.67; Ti -2.32 1.47 1.05; N -2.91 0.37 -0.45; N -0.13 -0.93 2.83; N -0.85 2.79 -0.99; N 0.43 0.88 -2.93; N 1.58 2.64 0.82; Ti -1.83 -1.82 1.91; N -0.86 2.18 2.30; N -1.59 -1.37 -2.71; Ti -2.95 -1.57 -0.93"}, "moving_most_across_the_top": "the guest", "at_the_end": {"neighbours": {"N": {"count": 1, "shortest_Å": 1.96, "mean_Å": 1.96}, "Ti": {"count": 8, "shortest_Å": 2.46, "mean_Å": 2.7}}, "charge_e": -0.6, "volume_Å³": 18.9, "moment_μB": 0.0}, "jump_Å": 2.19, "neighbours_left_behind": 6, "other_atoms_that_moved_over_1_Å": [], "band": [[0.0, 0.0], [0.3, 0.12], [0.6, 0.38], [1.0, 0.77], [1.5, 1.1], [1.8, 1.17], [2.2, 1.07]], "other_bands'_tops_eV": ["1.17", "1.17", "3.04 (unfinished)", "1.78 (unfinished)"], "moved_with_spin": false, "rise_in_the_cell's_pressure_from_start_to_top_GPa": 0.9}}, {"cell": 1, "no_barrier": "The cell has largely crystallised around this guest, so this place gives no value."}, {"cell": 2, "solution_energy_eV": {"r²SCAN": 0.64, "PBEsol": 0.4, "RPBE": 0.82}, "barrier_eV": {"r²SCAN": 2.01, "PBEsol": 1.87, "RPBE": 1.91}, "top_over_the_element_eV": {"r²SCAN": 2.65, "PBEsol": 2.26, "RPBE": 2.72}, "end_over_start_eV": {"r²SCAN": 1.77, "PBEsol": 1.73, "RPBE": 1.7}, "log10_of_the_hop's_rate_per_s": {"100 °C": {"r²SCAN": -14.2, "PBEsol": -12.3, "RPBE": -12.8, "spread": 1.9}, "400 °C": {"r²SCAN": -1.9, "PBEsol": -0.8, "RPBE": -1.1, "spread": 1.1}}, "in_r²SCAN": {"start's_distance_from_the_void_Å": 0.5, "at_the_start": {"neighbours": {"N": {"count": 1, "shortest_Å": 1.96, "mean_Å": 1.96}, "Ti": {"count": 9, "shortest_Å": 2.61, "mean_Å": 2.88}}, "charge_e": -0.33, "volume_Å³": 18.5, "moment_μB": 0.0, "atoms_near": "N 1.84 0.46 -0.50; N -1.76 -1.70 0.19; Ti 2.03 -1.53 0.59; Ti -1.67 1.95 -0.51; Ti -0.71 -1.96 1.76; Ti -0.41 1.12 2.46; N -0.55 -1.46 -2.35; Ti -2.30 -0.70 -1.49; N 1.14 2.14 1.67; Ti 1.48 2.64 -0.28; Ti -2.79 -0.08 1.25; Ti 1.39 -1.93 -2.03; N -2.10 1.77 1.56; Ti 0.08 0.33 -3.19; N -0.22 2.98 -1.24; N -1.57 -0.59 2.81; Ti 3.01 0.94 1.14; N 1.18 -3.16 -0.41; N 1.23 -2.37 2.25; N -2.63 1.20 -2.08"}, "host_atoms_displaced_over_1_Å_at_the_start": {}, "rise_in_the_cell's_pressure_on_insertion_GPa": 1.33, "estimated_change_at_a_relaxed_volume_eV": {"solution_energy": -0.03, "barrier": 0.01}, "at_the_top": {"neighbours": {"N": {"count": 1, "shortest_Å": 1.96, "mean_Å": 1.96}, "Ti": {"count": 7, "shortest_Å": 2.52, "mean_Å": 2.76}}, "charge_e": -0.44, "volume_Å³": 19.3, "moment_μB": 0.0, "atoms_near": "N -0.94 1.35 -1.07; Ti -2.18 1.01 0.76; Ti 2.37 -0.08 -0.96; Ti 1.21 -1.93 1.28; Ti 0.58 1.29 2.35; Ti 0.46 1.33 -2.41; N 1.03 -0.67 -2.62; N 0.25 -0.81 2.77; N -2.59 -1.14 0.80; Ti -1.55 -2.50 -0.23; N 2.95 0.25 0.96; Ti -0.20 3.17 0.02; N 2.12 1.96 -1.34; N 0.32 -3.24 0.04; N -1.04 2.44 1.93; Ti 1.39 -2.48 -1.65; Ti -1.67 -1.44 2.54; N 2.81 -2.07 -0.28"}, "moving_most_across_the_top": "N, 3.1 Å from the guest", "at_the_end": {"neighbours": {"N": {"count": 1, "shortest_Å": 1.97, "mean_Å": 1.97}, "Ti": {"count": 7, "shortest_Å": 2.57, "mean_Å": 2.8}}, "charge_e": -0.48, "volume_Å³": 20.2, "moment_μB": 0.0}, "jump_Å": 2.6, "neighbours_left_behind": 7, "other_atoms_that_moved_over_1_Å": ["N 1.4", "Ti 1.3", "Ti 1.0"], "band": [[0.0, 0.0], [0.1, 0.03], [0.1, 0.19], [0.2, 0.17], [0.6, 0.21], [0.8, 0.8], [1.0, 1.38], [1.6, 1.78], [2.1, 1.97], [2.4, 2.2], [2.6, 1.91]], "other_bands'_tops_eV": ["2.80 (unfinished)", "2.98 (unfinished)"], "moved_with_spin": false, "rise_in_the_cell's_pressure_from_start_to_top_GPa": -0.18}}, {"cell": 2, "took_the_site_of_a_host_atom": "Ti", "doubts": ["Some of these results are doubtful; see the notes after them."], "solution_energy_eV": {"r²SCAN": 1.67, "PBEsol": 1.17, "RPBE": 1.67}, "barrier_eV": {"r²SCAN": 0.27, "PBEsol": 0.34, "RPBE": 0.23}, "top_over_the_element_eV": {"r²SCAN": 1.95, "PBEsol": 1.51, "RPBE": 1.9}, "end_over_start_eV": {"r²SCAN": -1.24, "PBEsol": -1.0, "RPBE": -0.87}, "log10_of_the_hop's_rate_per_s": {"100 °C": {"r²SCAN": 9.2, "PBEsol": 8.3, "RPBE": 9.8, "spread": 1.5}, "400 °C": {"r²SCAN": 11.1, "PBEsol": 10.6, "RPBE": 11.4, "spread": 0.8}}, "host_settled_by_eV": {"r²SCAN": 0.51}, "in_r²SCAN": {"start's_distance_from_the_void_Å": 4.3, "at_the_start": {"neighbours": {"N": {"count": 2, "shortest_Å": 1.93, "mean_Å": 1.97}, "Ti": {"count": 7, "shortest_Å": 2.54, "mean_Å": 2.8}}, "charge_e": 0.15, "volume_Å³": 16.7, "moment_μB": 0.0, "atoms_near": "N 1.57 0.59 0.96; N -1.46 -0.04 1.38; Ti -0.62 -2.46 0.10; Ti 0.83 2.42 -0.07; Ti -2.00 1.81 0.44; Ti -0.69 -0.34 -2.69; N -1.84 -1.60 -1.38; Ti -0.14 1.13 2.63; Ti 2.43 -1.27 1.02; N -0.54 2.46 -1.69; N 1.34 -0.47 -2.71; N 1.46 -2.84 0.07; Ti -3.11 -0.75 0.07; Ti 3.22 1.03 -0.20; Ti 2.03 -1.99 -1.86; N 0.79 2.79 2.02"}, "host_atoms_displaced_over_1_Å_at_the_start": {"N": 1, "Ti": 1}, "rise_in_the_cell's_pressure_on_insertion_GPa": 1.54, "estimated_change_at_a_relaxed_volume_eV": {"solution_energy": -0.08, "barrier": -0.04}, "at_the_top": {"neighbours": {"N": {"count": 2, "shortest_Å": 1.96, "mean_Å": 2.14}, "Ti": {"count": 6, "shortest_Å": 2.59, "mean_Å": 2.65}}, "charge_e": -0.34, "volume_Å³": 18.3, "moment_μB": 0.0, "atoms_near": "N 0.18 -0.66 -1.84; N 0.70 0.86 2.04; Ti -0.11 2.48 0.74; Ti 1.06 -2.20 -0.89; Ti 1.44 -1.10 1.91; Ti 2.24 1.27 0.73; Ti -1.55 -1.92 1.06; Ti -1.87 -0.21 -1.92; N 1.44 2.58 -0.56; N 0.45 -2.76 1.11; N -1.60 2.48 -0.65; N -2.37 -0.04 2.10; N -2.84 -1.43 -0.46; Ti -0.02 2.50 -2.09; Ti -0.92 0.96 3.12; Ti 1.36 -0.26 -3.18"}, "moving_most_across_the_top": "Ti, 3.5 Å from the guest", "at_the_end": {"neighbours": {"Ti": {"count": 7, "shortest_Å": 2.41, "mean_Å": 2.8}}, "charge_e": -1.21, "volume_Å³": 24.0, "moment_μB": 0.0}, "jump_Å": 2.01, "neighbours_left_behind": 7, "other_atoms_that_moved_over_1_Å": ["N 2.5", "Ti 1.4", "Ti 1.2", "Ti 1.0", "N 1.0", "N 1.0", "Ti 1.0"], "band": [[0.0, 0.0], [1.1, 0.19], [1.5, 0.03], [1.4], [1.6, 0.2], [1.9, 0.08], [1.9, -0.32], [2.0, -0.1], [2.0, -0.29], [2.0, -0.51], [2.0, -1.21]], "other_bands'_tops_eV": ["1.39", "1.67", "1.35 (unfinished)", "1.93 (unfinished)", "2.35 (unfinished)"], "moved_with_spin": false, "rise_in_the_cell's_pressure_from_start_to_top_GPa": 0.49}, "notes_on_the_results": {"doubts": ["The motion across the top is chiefly that of other atoms, so the barrier of the hopping atom's own step may differ.", "The host settled by 0.5 eV around this guest, so its cell is no longer quite the one that other guests met."]}}], "run_times": ["a search for paths on the learned potential PET-MAD-S 1.6 (121 atoms): 4,882 s on 16 vCPUs (AMD EPYC).", "r²SCAN relaxations and elastic bands in our DFT code, for a guest in a void, 15 runs (121 atoms): 25 to 114 s each on one H100.", "searches for saddles and their ends with a learned potential, and not DFT, 8 runs (121 atoms): 37 to 259 s each on one shared H100.", "a search for paths on the learned potential PET-MAD-S 1.6, 3 runs (121 atoms): 1,232 to 2,598 s each on 4 vCPUs (AMD EPYC, Intel Xeon).", "searches for lower electronic states, and single points in r²SCAN, PBEsol and RPBE, in our DFT code, 6 runs (120 to 121 atoms): 35 to 107 s each on one H100.", "r²SCAN relaxation of an element's crystal in our DFT code (2 atoms): 7 s on 8 vCPUs (AMD EPYC).", "PBEsol relaxation of an element's crystal in our DFT code (2 atoms): 6 s on 8 vCPUs (AMD EPYC).", "RPBE relaxation of an element's crystal in our DFT code (2 atoms): 7 s on 8 vCPUs (AMD EPYC).", "searches for lower electronic states, and single points in r²SCAN, PBEsol and RPBE, in our DFT code, 2 runs (120 atoms): 33 to 42 s each on one H200."]}